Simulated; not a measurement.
{"formula": "Sc2MgIn", "space_group": "Pmmm", "property": "electric field gradients and quadrupole couplings", "method": {"name": "r²SCAN", "program": "dft", "known_error": "In our tests on 74 crystals, none a known magnet or with a U, 83 quadrupole couplings lay typically 10% from the measured ones, but small ones can be far off, and in four salts with nearly degenerate d orbitals Fe's Mössbauer splittings were mostly 1.6 to 3 times too large."}, "notes": ["The gradients are for atoms at rest. Vzz is the tensor's principal value of largest size. A coupling is the size of eQVzz/h, for the isotope's tabulated quadrupole moment Q (Stone, IAEA, INDC(NDS)-0833, 2021).", "Spin–orbit coupling is left out, which can move the gradients at and beside In. In our tests it moved some heavy elements' by next to nothing, and Bi's in Bi₂Se₃ by over half.", "The gradients are those of the magnetic state, whose order, uneven filling of the orbitals or slight distortion can give a site a gradient or an asymmetry that the structure's symmetry forbids. Where it makes a site's atoms differ, the largest is given. An NQR line leaves out the hyperfine field of that order, which would split it."], "caution": "Some of these results are doubtful; see the notes after them.", "values": {"sites": {"Sc": {"Vzz_1e21_V_per_m2": 0.91, "asymmetry": 0.18, "isotope": "45Sc", "quadrupole_coupling_size_MHz": 4.85, "highest_NQR_line_MHz": 1.03}, "Mg": {"Vzz_1e21_V_per_m2": 0.73, "asymmetry": 0.47, "isotope": "25Mg", "quadrupole_coupling_size_MHz": 3.5, "highest_NQR_line_MHz": 1.01}, "In": {"Vzz_1e21_V_per_m2": -13.2, "asymmetry": 0.8, "Vzz_axis": "along b", "isotope": "115In", "quadrupole_coupling_size_MHz": 246, "highest_NQR_line_MHz": 38.8}}}, "structure": {"cell": {"a": 3.255, "b": 4.33, "c": 6.437}, "sites": [["Sc", "2q", 0, 0, 0.2561], ["Mg", "1f", 0.5, 0.5, 0], ["In", "1h", 0.5, 0.5, 0.5]], "relaxed_in": "r²SCAN", "starting_structure": "a calculated one from the Alexandria database"}, "ground_state": {"method": "r²SCAN", "program": "dft", "energy_above_hull_meV_per_atom": 43, "magnetic_order": "antiferromagnetic", "kind_of_order_is_decided_in_this_method": false}, "notes_on_the_results": {"notes": ["By Löwdin's projections, In's p orbital along the axis of Vzz holds 1.09 electrons, and the two across it 0.92 each on average. These counts move charge from anions to cations, so they compare only between sites with like neighbours, and to about 0.03 electron. In our tests an imbalance of under 0.2 electron followed the gradient poorly.", "At Sc and Mg, a coarser mesh of k-points may change the gradient by up to a quarter, or by 0.04 × 10²¹ V/m² where it is small.", "The remaining notes are on the crystal's structure and ground state.", "The crystal lies 43 meV per atom above another structure of this formula, one from OQMD in space group Cmcm.", "The magnetic order is undecided, since the lowest states are too close to rank with confidence. DFT often gives a metal weak moments that the real one lacks, so this one's may not be real."]}, "run_times": {"this_property": ["r²SCAN single point with electric field gradients, 2 runs (8 atoms, spin-polarised): 33 s (980 k-points) and 65 s (2,142 k-points) on 16 vCPUs (Intel Xeon).", "r²SCAN single point (8 atoms, 1,120 k-points, spin-polarised): 55 s on 16 vCPUs (Intel Xeon).", "Together these used 41 vCPU-minutes."]}}